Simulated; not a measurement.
{"formula": "Hf2FeCo", "space_group": "P4/mmm", "property": "orbital make-up of the electronic states", "method": {"name": "r²SCAN, with Löwdin's projections of the states", "program": "our DFT code", "known_error": "In our tests on 61 crystals, our DFT code and VASP agreed within 0.05 eV on a centre and 1 point on a share nine times in ten, but another choice of orbitals often changes a share by 10 to 60% of itself, and typically moves a centre by 0.1 eV, or by 0.3 for an early metal's d and 0.7 for a metal's p."}, "notes": ["Our DFT code projects the states on free atoms' orbitals, made orthogonal by Löwdin's method, and our own script averages over energy, so counts and shares are approximate.", "A shell's centre is the mean energy of the middle 80% of its filled states, over all its element's atoms, and its marks are the means around their 10% and 90% points. Its count includes its share of the bonds, so a formally empty shell has one too.", "Energies are from the Fermi level, and states are counted down to −12 eV, or −17 for Hf 5d. A shell may have gaps between its marks, so its centre is a mean and needn't be a level. Weight in a distant band can pull a mark far out, and the centre too.", "Densities of states are of both spins, and are converged to about 5%, except beside narrow peaks and in dips. Those at the Fermi level are averaged over about 0.1 eV, so beside a steep edge they take in its tail.", "The rest of the states lies in shells that aren't named, such as most elements' outer s, or in no orbital, as between the atoms. Most metals' empty p shells aren't projected on, so their neighbours' counts and shares take in part of that weight.", "These states are calculated without spin–orbit coupling, which would split Hf 5d.", "The remaining notes are on the crystal's structure and ground state.", "r²SCAN puts the magnetic metals Cr, Fe and Co too low in energy beside many of their compounds, so one that has been made can seem unstable, most of all where that element is among its competing phases.", "r²SCAN can give a metal moments that are too large, or that the real one lacks, and can choose the wrong order."], "values": {"filled_shells": {"Hf 5d": {"electrons_per_atom": 3.1, "centre_eV": -2.4, "lower_mark_eV": -4.2, "upper_mark_eV": -0.8}, "Fe 3d": {"electrons_per_atom": 6.9, "centre_eV": -1.52, "lower_mark_eV": -3.0, "upper_mark_eV": -0.6}, "Co 3d": {"electrons_per_atom": 7.8, "centre_eV": -2.31, "lower_mark_eV": -3.6, "upper_mark_eV": -1.2}}, "states_at_the_fermi_level_per_eV_per_atom": 0.42, "mean_states_per_eV_per_atom_in_ranges_from_the_fermi_level": {"−1.5 to 0 eV": 1.25, "−0.3 to 0 eV": 0.5, "0 to 0.3 eV": 0.44, "0 to 1.5 eV": 0.64}, "shares_at_the_fermi_level_percent": {"Hf 5d": 39, "Fe 3d": 24, "Co 3d": 11, "the rest": 25}, "states_at_the_fermi_level_per_eV_per_atom_of_its_element": {"Hf 5d": 0.33, "Fe 3d": 0.41, "Co 3d": 0.19}}, "structure": {"cell": {"a": 4.459, "c": 3.154}, "sites": [["Hf", "2e", 0, 0.5, 0.5], ["Fe", "1a", 0, 0, 0], ["Co", "1c", 0.5, 0.5, 0]], "relaxed_in": "r²SCAN", "starting_structure": "a calculated one from the Alexandria database"}, "ground_state": {"method": "r²SCAN", "program": "our DFT code", "energy_above_hull_meV_per_atom": 29, "magnetic_order": "ferromagnetic"}, "notes_on_the_results": {"notes": ["Within 1.5 eV of the Fermi level the density of states, per eV and atom and averaged over about 0.1 eV, is highest (2.45) at the lower end of that range. Within 1.5 eV of the Fermi level it is lowest (0.42) at +0.55 eV.", "The remaining notes are on the crystal's structure and ground state.", "Another structure of this formula, one built by analogy with a form of Hf₂FeRh, in space group Fm-3m, lies 5 meV per atom below the crystal."]}, "run_times": {"this_property": ["Our DFT code, r²SCAN single point with density of states (4 atoms, 704 k-points, 4,725-point k-mesh for the density of states, spin-polarised): 2.2 min on 4 vCPUs (Intel Xeon)."]}}